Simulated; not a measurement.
{"formula": "MgNbPd2", "space_group": "P4/mmm", "property": "optical response and colour of a metal", "method": {"name": "r²SCAN", "program": "dft", "known_error": "In our tests on 21 metals, its reflectance near 633 nm missed the measured one by 4 percentage points in the median, but by 19 to 28 in copper, TiN and AuAl₂, and in an earlier test by 38 in VN."}, "notes": ["The spectrum is that of independent particles, without local fields or spin–orbit coupling. The free electrons' damping isn't calculated, but taken as 0.1 eV. The transitions between bands are smeared by 0.1 eV, and their lifetimes, which would smooth peaks and dips, are left out.", "A reflectance is a flat surface's at normal incidence, and the colour is that of its mirror reflection in daylight. They and ε are means over polarisations. The film is free-standing and has that mean ε, and the sunlight is AM1.5G. The sphere is far smaller than the wavelength, and a value for a range is a mean over photon energy. The dip is the lowest clear local minimum from 390 to 750 nm, and its place is only rough.", "The lowest plasmon is taken as the first energy at which ε₁ rises through zero with an ε₂ under 2, or under 5 if that zero is sharp. The strongest peak of energy loss can lie far higher. Over 8 eV ε₁ often grazes zero, so the plasmon can be many eV wide, and another zero could have counted. Its energy hasn't been tested against measurement."], "values": {"unscreened_plasma_energy_of_free_electrons_eV": 5.32, "least_unscreened_plasma_energy_over_polarisations_eV": 4.78, "polarisation_of_plasmon_and_onset": "across c", "lowest_plasmon_eV": 10.54, "interband_onset_eV": null, "reflectance_percent": {"450 nm": 46, "550 nm": 61, "633 nm": 64, "650 nm": 64}, "permittivity_at_633_nm": {"ε1": -9.2, "ε2": 19}, "dip_in_reflectance": {"wavelength_nm": 440, "reflectance_percent": 45}, "interband_ε2": {"0.5 eV": 58, "0.75 eV": 50, "1 eV": 45, "1.25 eV": 39, "1.5 eV": 28, "2 eV": 18, "3 eV": 13, "5 eV": 9.0}, "plasmonic_quality_−ε1/ε2_at_633_nm": 0.47, "colour_CIELAB": {"L*": 82, "a*": -1, "b*": 13, "C*": 13}, "sunlight_absorbed_by_an_opaque_piece_percent": 35, "daylight_through_a_10_nm_film_percent": 27, "width_of_hyperbolic_range_eV": 0.0, "absorption_of_a_small_sphere_in_water_um2_per_um3": {"400 to 700 nm": 18, "700 to 1350 nm": 4.0}, "mean_interband_ε2_from_800_to_2500_nm": 43}, "structure": {"cell": {"a": 2.894, "c": 7.557}, "sites": [["Mg", "1a", 0, 0, 0], ["Nb", "1b", 0, 0, 0.5], ["Pd", "2h", 0.5, 0.5, 0.2418]], "relaxed_in": "r²SCAN", "starting_structure": "a calculated one from the Alexandria database"}, "ground_state": {"method": "r²SCAN", "program": "dft", "energy_above_hull_meV_per_atom": 40, "magnetic_order": "none"}, "notes_on_the_results": {"notes": ["The free electrons' plasma energy is 5.32 eV (5.6 across c and 4.8 along c). The plasmon is given for light polarised across c, where the crystal conducts best. With the transitions between bands, the lowest plasmon lies at 10.54 eV, where that polarisation's ε₁ rises through zero and ε₂, with the free electrons' part, is 1.7.", "Up to 8 eV, the mean ε₂ of the transitions between bands has a local peak of 15 at 3.2 eV. For light polarised across c, the ε₂ of the transitions between bands is already over 1 at 0.3 eV, the lowest energy that is looked at, so no onset is given. A clear window, in which it stays under 1 just above the plasmon, is looked for only where the plasmon lies under 5 eV.", "Between 0.5 and 5 eV, a small sphere of it in water absorbs with its most prominent peak at 2.62 eV, where its cross-section for each volume is 25 μm² per μm³ and ε is −2.0 + 8.6i. By 5 eV that cross-section has risen further, to 59. The sphere's plasmon needs ε₁ near −3.5 and a small ε₂.", "From 2.74 eV to 3.30 eV, ε₁ is negative for one polarisation and positive for another, and that is the widest of several such stretches. But to count as hyperbolic it has to be larger in size than ε₂ in both, and no such range is 0.05 eV wide. Within that stretch it comes nearest at 3.21 eV, where ε is −2.6 + 15i across c and 2.9 + 16i along c."]}, "run_times": {"this_property": ["r²SCAN single point with independent-particle optics (4 atoms, 968 k-points, 484-point k-mesh for the optics, 66 bands, k·p interpolation between the k-points): 39 s on 4 vCPUs (AMD EPYC)."]}}